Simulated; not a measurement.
{"formula": "Bi2SbSe3", "space_group": "P-3m1", "property": "surface energy and work function", "of": {"face": "(0 0 0 1)", "termination": "Se, with Bi at 1.53 Å, Se at 3.46 Å, Bi at 5.36 Å, Se at 6.91 Å and Sb at 9.59 Å beneath it as cut"}, "method": {"name": "r²SCAN+rVV10 on a slab", "program": "dft", "known_error": "In our r²SCAN tests, work functions were 0.2 eV too low on average and up to 0.7 (37 faces of 16 crystals), and five elements' mean surface energies within 21% of measurement; compounds' are untested."}, "notes": ["The surface stress is rough: in our test on one face of a metal, it went from 0.8 to 1.9 N/m with the mesh and the thickness.", "Layers, chains or molecules can stay where the learned potential left them, with forces under the limit, so the outer atoms' moves are unsure.", "The cut breaks no bond between nearest neighbours.", "The slab is bare and stoichiometric. A learned potential (PET-OMat) chose its cut and starting positions, from which r²SCAN+rVV10 relaxed it. A reconstruction may have been missed, and no other thickness was tried.", "The values leave out spin–orbit coupling."], "values": {"surface_energy_J_per_m2": 0.15, "cleavage_energy_meV_per_A2": 19.0, "work_function_eV": 4.92, "tensile_surface_stress_averaged_over_directions_N_per_m": 0.1, "outer_atoms_move_out_from_slab_middle_A": {"Se": -0.01}}, "structure": {"cell": {"a": 4.172, "c": 23.536}, "sites": [["Bi", "2c", 0, 0, 0.1242], ["Bi", "2d", "1/3", "2/3", 0.2867], ["Sb", "2d", "1/3", "2/3", 0.5334], ["Se", "2c", 0, 0, 0.3527], ["Se", "2d", "1/3", "2/3", 0.059], ["Se", "2d", "1/3", "2/3", 0.794]], "relaxed_in": "r²SCAN+rVV10", "starting_structure": "a calculated one, made by putting other elements into a structure from the Materials Project or the Crystallography Open Database and relaxing it with the learned potential PET-OMat", "slab": {"atoms": 12, "thickness_A": 23.5, "surface_cell": {"a": 4.17, "b": 4.17, "gamma": 120.0}}}, "ground_state": {"method": "r²SCAN+rVV10", "program": "dft", "energy_above_hull_meV_per_atom": 5, "magnetic_order": "none"}, "notes_on_the_results": {"notes": ["The remaining notes are on the crystal's structure and ground state.", "Spin–orbit coupling takes the ground state's density of states at the Fermi level from 0.04 to 0.10 per eV per atom."]}, "run_times": {"this_property": ["The learned potential PET-OMat, first guess at the structure, which DFT may not use (12 atoms): 11 s on 4 vCPUs (AMD EPYC).", "The learned potential PET-OMat, screening and relaxations of candidate slabs (at most 112 atoms, 14 faces): 6.1 min on 16 vCPUs (AMD EPYC).", "r²SCAN+rVV10 relaxation in a fixed cell (12 atoms, 81 k-points, cell with vacuum, 5 steps): 11 s on 16 vCPUs (AMD EPYC).", "r²SCAN+rVV10 single point, 2 runs (12 atoms): 9 s (169 k-points, cell with vacuum) and 16 s (507 k-points) on 16 vCPUs (AMD EPYC).", "Together these used 1.8 vCPU-hours."]}}